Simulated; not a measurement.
{"formula": "RhPtZnAl", "space_group": "P4mm", "property": "Bader charges", "method": {"name": "r²SCAN, with Bader's analysis of the density", "program": "our DFT code", "known_error": "In our tests on over 100 crystals, our DFT code's and VASP's mean charges of an element differed by 0.01 e in the median, and by about 0.3 e at most, in perchlorates, where our DFT code's match a calculation with all the electrons."}, "notes": ["A Bader charge is not an oxidation state: in a salt it's usually smaller, and in an alloy it also counts how the atoms share the space.", "Our own script averages the atoms' charges, and gives any maximum of the density on a bond between two like atoms of a non-metal or metalloid to those atoms.", "Electrons between the atoms, as in an electride, count as an atom's unless the density has a maximum there.", "The values leave out spin–orbit coupling."], "structure": {"cell": {"a": 3.044, "c": 5.908}, "sites": [["Rh", "1a", 0, 0, 0], ["Pt", "1a", 0, 0, 0.4891], ["Zn", "1b", 0.5, 0.5, 0.7514], ["Al", "1b", 0.5, 0.5, 0.2355]], "relaxed_in": "r²SCAN", "starting_structure": "a calculated one from the Alexandria database"}, "values": {"mean_charges_e": {"Rh": -1.28, "Pt": -1.43, "Zn": 0.55, "Al": 2.16}, "mean_basin_volumes_Å3": {"Rh": 18.8, "Pt": 20.8, "Zn": 10.3, "Al": 4.8}}, "ground_state": {"method": "r²SCAN", "program": "our DFT code", "energy_above_hull_meV_per_atom": 36, "magnetic_order": "none"}, "run_times": {"this_property": ["Our DFT code, r²SCAN single point with Bader charges (4 atoms, 3,872 k-points): 27 s on 4 vCPUs (AMD EPYC)."]}}